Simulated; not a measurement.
{"formula": "Bi2OS2", "space_group": "P4/nmm", "property": "self-trapping of a carrier as a small polaron", "of": {"carrier": "electron"}, "method": {"name": "r²SCAN+rVV10 supercell at one k-point, searched from several distortions in PBEsol, with the carrier's self-interaction avoided by taking its energy from an orbital of the distorted, neutral cell and its forces from a run with a twentieth of it", "program": "VASP 6.6.1, with our DFT code for the permittivities", "known_error": "In 34 cases in oxides and halides, of which only three were free holes, it agreed with measurement on whether a carrier traps itself."}, "notes": ["A starting distortion around a single atom was calculated for Bi, and for no other element.", "Only a few of the crystal's bonds and sites were distorted, so a trap elsewhere isn't ruled out.", "The values leave out spin–orbit coupling.", "The remaining notes are on the crystal's structure and ground state.", "The ground state's two gaps alone don't show whether spin–orbit coupling has inverted the bands.", "Without spin–orbit coupling, the gap in r²SCAN+rVV10 of a compound of Pb, Bi or Po can be far wider than the real one, as it is in PbTe and Bi₂Te₃.", "With spin–orbit coupling a gap in r²SCAN+rVV10 is usually too narrow, unless the bands are inverted, so it needn't be nearer the real one than the gap without."], "structure": {"origin_choice": 2, "cell": {"a": 3.948, "c": 13.913}, "sites": [["Bi", "2c", 0.25, 0.25, 0.0898], ["Bi", "2c", 0.25, 0.25, 0.6331], ["O", "2a", 0.75, 0.25, 0], ["S", "2c", 0.25, 0.25, 0.3924], ["S", "2c", 0.25, 0.25, 0.8129]], "relaxed_in": "r²SCAN+rVV10", "starting_structure": "a calculated one from the Materials Project"}, "values": {"trapping_energy_eV": 0.0}, "ground_state": {"method": "r²SCAN+rVV10", "program": "our DFT code", "energy_above_hull_meV_per_atom": 0, "magnetic_order": "none"}, "notes_on_the_results": {"notes": ["The supercell has 80 atoms, and its images lie 11.2 Å apart. In that cell, at one mean-value k-point, away from Γ, VASP relaxed four starting distortions with PBEsol, in which none bound the electron, and then the likeliest of them with r²SCAN+rVV10. In r²SCAN+rVV10, at that k-point, the undistorted cell's lowest empty orbital is 65% on Bi and 32% on S, counting only what lies within spheres about the atoms, which would miss much of it if it is s-like.", "No self-trapped electron was found. From the likeliest starting structure it spread too far to count as localised in both functionals, even when the forces that it exerts on the atoms were artificially increased. So the trapping energy is given as 0. A large polaron, wider than the cell, isn't ruled out."]}, "run_times": {"this_property": ["Our DFT code, r²SCAN single point, 2 runs (10 atoms): 5 s (50 k-points) and 6 s (196 k-points) on 4 vCPUs.", "Our DFT code, r²SCAN single point with band energies, 6 runs (10 atoms, 50 k-points): from 5 s (bands at 7 k-points) to 9 s (bands at 10 k-points) on 4 vCPUs, summing to 46 s.", "Our DFT code, r²SCAN DFPT Γ-point phonons, permittivity and Born charges with their ground state (10 atoms, 128 k-points, 672-point k-mesh for the field's response in a reduced basis): 4.5 min on 16 vCPUs (AMD EPYC).", "Our DFT code, r²SCAN DFPT Γ-point phonons with their ground state (10 atoms, 400 k-points): 4.0 min on 16 vCPUs (AMD EPYC)."]}}